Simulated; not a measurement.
{"film": "amorphous In–Ga–Zn oxide (In:Ga:Zn = 2:3:1)", "defect": "one added H", "method": "Plane-wave PAW DFT in VASP 6.6.1, with the potentials In_d, Ga_d_GW, Zn, O and H, at 450 eV, in a periodic amorphous cell of about 72 metal atoms, made self-consistent at the one k-point (¼, ¼, ¼). Each run begins with a rough one in PBEsol, which in a charged cell gives a BRMIX warning, as it starts from neutral atoms. Every run is a single point at a structure that r²SCAN relaxed in our DFT code, in a cell that a learned potential had quenched. A defect's structure is a minimum from a search about one site. It needn't be the lowest there, nor its charge the stable one. The cell has one defect for about 100 O, and a uniform background cancels any charge. Its O are matched to the perfect film's by the least movement, which also names any vacant site, and a distance from the defect is from the nearest of that site and its H. r²SCAN and LAK are meta-GGAs, and HSE06 is a screened hybrid. A shift is a core electron's binding energy, as XPS sees it, less its element's mean in the perfect cell. An initial-state shift has no hole, and is that of the depth of r²SCAN's 1s level, for the metals too. A shift with the hole comes from the cost in total energy of taking an electron from one atom's O 1s, In 3d, Ga 2p or Zn 2p shell and out of the cell, while the valence electrons relax, without spin, and the atoms and the other core electrons are held. That cost less the 1s level's depth is set against its mean over eight O, or two atoms of that metal, drawn at random from the perfect cell, and the difference is added to the initial-state shift. A defect's cell is aligned with the perfect one on the levels of the half of the atoms that lie furthest from the defect. The atoms described are any hydroxyl's O, the nearest metal to any H on metal and, where electrons are trapped, the nearby metal or pair of metals whose spheres gain most s electrons in r²SCAN. Beside an H, those must also match the metals that hold the electrons in our DFT code. If that leaves no O or no metal, the most changed one is added, which is that within 4 Å whose 1s level the defect moves most, up or down. In, Ga and Zn count as bonded to O within 2.65, 2.35 and 2.5 Å, and to H within 2.45, 2.2 and 2.25, and H to O within 1.3.", "film's_making": "The film is modelled by 8 cubic, periodic and stoichiometric cells of 174 atoms, with no surface and no hydrogen of their own. A learned potential cooled each from a melt, at 10 K/ps from 1,900 to 700 K, at no pressure. r²SCAN relaxed the cells to zero pressure, though a cube keeps a shear stress of about 1 GPa, and aged them: it put a vacancy (neutral, and +2) or a proton at each O, or a hydride beside each metal atom, relaxed, undid that and relaxed again, and kept any form that was over 0.04 eV lower with no O–O or metal–metal bond. A wider search can still find lower ones. A sputtered or ALD film isn't made so, and its structure may differ.", "known_errors": "An initial-state shift can have the wrong sign beside a defect: in our first 450 or so defects, r²SCAN's hole added 0.4 to 1.0 eV at a hydroxyl, and took 0.3 to 1.0 eV from a metal with trapped electrons, 0.2 ± 0.1 from a hydride's metal and 0.1 ± 0.2 from an O beside a vacancy. Beside a charged defect that was alone, with no free carriers, the shifts would be roughly 0.2 eV higher for each positive charge and lower for each negative one, which can be 100% of them, and that isn't added. The few drawn atoms leave the zero of the shifts with a hole unsure by about 0.04 eV, or 8% of a shift of 0.5 eV. In five defects' cells, a cutoff of 600 eV or four k-points moved r²SCAN's shifts by at most 0.01 eV, or 2% of their mean size. Between gases, such shifts were within about 5% of those of PySCF with all electrons, though each metal had only two or three gases. No larger cell was tried, and no second code has repeated a film.", "lab_check": "Against hydroxyls' measured O 1s shifts in eight crystalline hydroxides and oxyhydroxides, r²SCAN's were 14% (0.16 eV) off on average, mostly too small, which passes our bar of 25%. LAK's and HSE06's were 12% off. In amorphous InGaZnO₄, ZnGa₂O₄ and ZnAl₂O₄, seven separations of O 1s from a metal's line, less the same in that metal's own oxide, were 92% (0.23 eV) off in r²SCAN, which misses that bar, though the sources themselves scatter by 0.1 to 0.3 eV. The shifts of metal–metal bonds in GaSe and InSe had the right sign and were 33% too small, but are too few for a test. No shift at a vacancy or a hydride was checked.", "series": "XPS shifts: added H atoms in amorphous In–Ga–Zn oxide (In:Ga:Zn = 2:3:1)", "cell": {"name": "cell 2, site 132, from a search of the whole cell", "atoms_with_no_defect": "In24 Ga36 Zn12 O102", "side_Å": 12.98, "film's_density_g/cm³": 5.81}, "charge": "−1", "hydrogen_is": "a hydroxyl", "atoms_within_4_Å_of_the_defect_or_described_below,_by_their_numbers_in_this_cell,_xyz_in_Å": "H 174: 0.00 0.00 0.00; O 101: -0.96 0.35 -0.19; O 97: 1.23 -0.40 0.56; Ga 56: -1.60 -0.08 -1.85; Ga 34: 0.81 -0.54 2.29; In 3: -1.15 1.94 1.25; Ga 43: 2.74 -0.09 -0.38; O 150: 1.90 -0.03 -2.10; O 81: -0.70 -1.69 2.19; O 134: -0.29 0.81 2.93; In 4: 1.11 -1.99 -2.31; O 123: 0.65 3.05 1.11; O 162: -0.82 -1.38 -2.90; O 74: -1.14 1.47 -2.77; O 168: -2.93 0.73 1.79; O 132: -3.28 -0.73 -1.40; O 170: -1.48 3.36 -0.43; In 23: 1.69 -3.36 -0.07; Zn 64: -3.82 -0.60 0.52; In 2: -2.08 -0.48 3.31; O 158: 3.53 -1.73 -0.48", "about_this_form": ["This form is a minimum in r²SCAN, but not in HSE06. Relaxing it in HSE06 in our DFT code led to another structure, with a move of 0.5 Å and a formation energy about 0.2 eV lower. All values here, HSE06's included, are at r²SCAN's structure.", "Unlike most, this form came from a search of the whole cell, and its H lies within 3.5 Å of the site.", "Its H is bonded as at charge +1, and metals nearby trap the two further electrons. Except in Ga-rich films with no In, such forms nearly always lie over their site's form at +1 in HSE06, even with the Fermi level at the conduction edge."], "atoms": [{"line": "O 1s of atom 101", "is": "a hydroxyl's O", "neighbours_(and_how_many_O_each_metal_has)": "Ga at 1.83 Å (4 O), In at 2.15 Å (6 O); H at 1.043 Å", "from_the_defect_Å": 1.04, "in_the_perfect_film": "Ga at 1.79 Å (4 O), In at 2.06 Å (6 O)", "moved_from_there_Å": 0.36, "initial-state_shift_in_r²SCAN_eV": 0.09, "of_which_the_change_from_the_perfect_film_eV": 1.19, "shift_with_the_hole_eV": {"r²SCAN": 0.71, "LAK": 0.81, "HSE06": 0.71}}, {"line": "In 3d of atom 4", "is": "a metal with a share of the trapped electrons", "neighbours": "O at 2.11, 2.12 and 2.12 Å; nearest metal In at 2.70 Å", "from_the_defect_Å": 3.25, "in_the_perfect_film": "O at 2.05, 2.05, 2.07 and 2.07 Å; nearest metal Ga at 3.17 Å", "moved_from_there_Å": 0.15, "s_electrons_gained_in_r²SCAN": 0.15, "initial-state_shift_in_r²SCAN_eV": 0.28, "of_which_the_change_from_the_perfect_film_eV": -0.14, "shift_with_the_hole_eV": {"r²SCAN": -0.29, "LAK": -0.32, "HSE06": -0.27}}, {"line": "In 3d of atom 23", "is": "a metal with a share of the trapped electrons", "neighbours": "O at 2.12, 2.19, 2.21 and 2.49 Å; nearest metal In at 2.70 Å", "from_the_defect_Å": 3.76, "in_the_perfect_film": "O at 2.13, 2.14, 2.14, 2.14 and 2.19 Å; nearest metal Ga at 3.08 Å", "moved_from_there_Å": 0.8, "s_electrons_gained_in_r²SCAN": 0.13, "initial-state_shift_in_r²SCAN_eV": 0.33, "of_which_the_change_from_the_perfect_film_eV": -0.13, "shift_with_the_hole_eV": {"r²SCAN": -0.23, "LAK": -0.26, "HSE06": -0.24}}], "other_atoms_within_4_Å": {"columns": "the atom (and its neighbours), its distance from the defect in Å, its initial-state shift in r²SCAN, and the change in that from the perfect film, in eV", "rows": ["O 97 (Ga2, was InGa2) 1.41 -0.43 -0.46", "Ga 56 (4 O) 2.45 0.29 0.43", "Ga 34 (4 O) 2.49 -0.36 -0.21", "In 3 (6 O) 2.58 -0.27 0.42", "Ga 43 (4 O) 2.77 -0.55 -0.53", "O 150 (InGa2) 2.83 0.09 -0.48", "O 81 (InGa2) 2.86 -0.01 -0.10", "O 134 (In2Ga2) 3.05 0.16 -0.14", "O 123 (InGa2) 3.31 -0.26 -0.36", "O 162 (InGa2) 3.31 0.38 0.08", "O 74 (Ga3) 3.34 0.24 0.28", "O 168 (In2GaZn) 3.52 0.43 0.19", "O 132 (InGaZn) 3.64 0.34 0.20", "O 170 (In2Ga2, was In2Ga) 3.69 0.42 0.83", "Zn 64 (4 O) 3.90 -0.18 -0.02", "In 2 (5 O) 3.93 0.26 0.01", "O 158 (In2Ga) 3.96 -0.82 -0.65"]}, "initial-state_shifts_in_r²SCAN_of_the_cell's_101_O_other_than_a_hydroxyl's": {"mean_change_from_the_perfect_film_of_the_11_within_4_Å_eV": -0.06, "greatest_eV": {"here": 0.56, "at_the_same_sites_in_the_perfect_film": 1.0}, "number_over_+0.8_eV": {"here": 0, "at_the_same_sites_in_the_perfect_film": 1}}, "rough_addition_to_the_shifts_beside_the_defect_if_it_were_alone,_with_no_background_or_free_carriers,_as_a_point_charge_in_the_film's_calculated_static_permittivity_eV": -0.2, "mean_seconds_for_one_hole_on_16_vCPUs,_with_the_last_two_starting_from_r²SCAN's_orbitals": {"the start in PBEsol": 290, "r²SCAN": 468, "LAK": 582, "HSE06": 3266}, "run_times": ["r²SCAN ground state, with core levels and field gradients, in VASP, 2 runs (174 to 175 atoms): 436 to 697 s each on 16 vCPUs (AMD EPYC, Intel Xeon).", "single points with a core hole in r²SCAN, then LAK, then HSE06, in VASP, 3 runs (175 atoms): 3,840 to 5,239 s each on 16 vCPUs (AMD EPYC, Intel Xeon).", "LAK ground state, with core levels and field gradients, in VASP (175 atoms): 824 s on 16 vCPUs (Intel Xeon).", "HSE06 ground state, with core levels and field gradients, in VASP (175 atoms): 3,677 s on 16 vCPUs (AMD EPYC)."]}